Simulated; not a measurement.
{"formula": "Cu3TeS2", "space_group": "C2/m", "property": "relaxed structure and formation energy", "method": {"name": "r²SCAN", "program": "dft", "known_error": "On compounds other than oxides and halides in our tests, it missed measured formation enthalpies by 0.06 eV per atom and volumes by 1.6% on average. Its competing phases and elements may have used any of our builds. Put on one zero, their energies agreed within 0.13 meV per atom in nine of ten, but about one magnetic run in fifty ended in another state."}, "notes": ["A learned potential took the relaxation's first steps, and DFT finished it. No distortion of lower symmetry was looked for, except any that an order of spins or orbitals brings, so the crystal may be unstable against one.", "The values with spin–orbit coupling rest on a further run, with no atom moved. All the others leave it out.", "The hull is built from a list of measured and predicted phases of these elements, in the same method. Most of those were relaxed by a learned potential and then loosely by DFT, which in a few left the potential's cell as it was.", "In our tests the cohesive energies of 22 transition metals missed by 0.4 eV per atom on average, and a compound carries its elements' errors in proportion.", "The states at the Fermi level are averaged over about 0.1 eV.", "A label such as Cu1 counts that element's sites, in the structure's order.", "The formation energy is relative to fcc Cu, trigonal Te and orthorhombic S₈.", "Our list of phases has no other structure of this formula, so none was compared."], "structure": {"cell": {"a": 20.354, "b": 3.912, "c": 6.008, "beta": 106.37}, "sites": [["Cu", "4i", 0.0542, 0, 0.405], ["Cu", "4i", 0.2666, 0, 0.8222], ["Cu", "4i", 0.3893, 0, 0.1337], ["Te", "4i", 0.3752, 0, 0.6823], ["S", "4i", 0.0572, 0, 0.7924], ["S", "4i", 0.2892, 0, 0.2484]], "relaxed_in": "r²SCAN", "before_relaxation": {"source": "a calculated one from the Alexandria database", "space_group": "C2/m", "cell": {"a": 20.642, "b": 3.947, "c": 6.011, "beta": 106.8}, "sites": [["Cu", "4i", 0.0541, 0, 0.4016], ["Cu", "4i", 0.2667, 0, 0.8217], ["Cu", "4i", 0.3891, 0, 0.144], ["Te", "4i", 0.3753, 0, 0.685], ["S", "4i", 0.0573, 0, 0.7923], ["S", "4i", 0.2886, 0, 0.2496]]}}, "values": {"formation_energy_eV_per_atom": -0.155, "energy_above_hull_meV_per_atom": 70, "cohesive_energy_eV_per_atom": 3.47, "band_gap_eV": 0.0, "states_at_fermi_level_per_eV_per_atom": 0.53, "unenhanced_sommerfeld_coefficient_mJ_per_K2_per_mol_of_atoms": 1.25, "density_g_per_cm3": 5.53, "volume_Å3_per_atom": 19.12, "magnetic_order": "none", "formation_energy_with_spin_orbit_eV_per_atom": -0.155, "band_gap_with_spin_orbit_eV": 0.0, "states_at_fermi_level_with_spin_orbit_per_eV_per_atom": 0.53, "dimensions_of_bonding": 3, "is_polar": false, "nearest_neighbours_Å": {"Cu–S": 2.22, "Cu–Te": 2.57}, "neighbours": {"Cu1": "2 S at 2.24 and 2.31 Å (106° apart), 2 Te at 2.57 Å and 1 Cu at 2.75 Å [CuS₂Te₂ tetrahedron, angles 99 to 116°]", "Cu2": "3 S (2 at 2.24 and 1 at 2.47 Å), 1 Te at 2.58 Å and 1 Cu at 2.66 Å [CuS₃Te tetrahedron, uneven bonds, angles 98 to 121°]", "Cu3": "3 S (2 at 2.22 and 1 at 2.33 Å), 1 Te at 2.65 Å and 1 Cu at 2.66 Å [CuS₃Te, with angles of 96, 111, 117 and 123°; 1 more Te at 3.39 Å]", "Te": "4 Cu (2 at 2.57, 1 at 2.58 and 1 at 2.65 Å) and 1 S at 2.70 Å", "S1": "4 Cu (2 at 2.22, 1 at 2.24 and 1 at 2.31 Å)", "S2": "4 Cu (2 at 2.24, 1 at 2.33 and 1 at 2.47 Å) and 1 Te at 2.70 Å"}, "lowest_mixture_of_other_formulas": [{"formula": "CuS", "space_group": "R-3m", "share_of_atoms": 0.667, "formation_energy_eV_per_atom": -0.293, "structure_is_from": "our own calculations"}, {"formula": "CuTe", "space_group": "C2/m", "share_of_atoms": 0.333, "formation_energy_eV_per_atom": -0.091, "structure_is_from": "our own calculations"}], "energy_above_that_mixture_meV_per_atom": 70}, "notes_on_the_results": {"notes": ["Through its 2 S, Cu1 shares an edge with 1 Cu, and corners with 4 Cu (Cu–S–Cu 94 to 118°). Through its 3 S, Cu2 shares edges with 2 Cu, and corners with 5 Cu (Cu–S–Cu 67 to 121°). Through its 3 S, Cu3 shares corners with 9 Cu (Cu–S–Cu 67 to 123°). That count leaves out Te.", "The CuS in the mixture lies 8 meV per atom below a measured form, which is in space group P6_3/mmc (COD 9009723).", "The CuTe in the mixture lies 12 meV per atom below a measured form, which is in space group Pmmn (COD 1526237).", "The relaxed crystal is itself among the listed phases, one from Alexandria.", "No lower state came from starting with parallel or opposed spins."]}, "run_times": {"relaxation_and_ground_state": ["The learned potential PET-MAD, first guess at the structure, which DFT may not use (12 atoms): 10 s on 4 vCPUs (AMD EPYC).", "r²SCAN single point, 12 runs: from 15 s (12 atoms, 160 k-points, light settings) to 78 s (12 atoms, 162 k-points, spin-polarised, light settings) on 4 vCPUs, summing to 5.9 min.", "r²SCAN single point (24 atoms, 98 k-points, spin-polarised, light settings): 4 s on one H100 GPU.", "r²SCAN relaxation (12 atoms, 160 k-points, 7 steps): 2.5 min on 4 vCPUs (AMD EPYC 7R43).", "r²SCAN single point with band energies (12 atoms, 192 k-points, bands at 282 k-points): 27 s on 16 vCPUs (AMD EPYC).", "r²SCAN single point with density of states (12 atoms, 100 k-points, 800-point k-mesh for the density of states): 16 s on 4 vCPUs (Intel Xeon 6975P-C).", "r²SCAN+SOC single point with density of states (12 atoms, 100 k-points, 800-point k-mesh for the density of states): 49 s on 16 vCPUs (AMD EPYC).", "Together these used 56 vCPU-minutes and 4 s of an H100."]}}